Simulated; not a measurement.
{"property": "core-level binding energies and their shifts (XPS)", "surface": "bare MgO(100)", "species": "AlCl3 (aluminium trichloride), adsorbed whole. Its Al is bonded to 1 O of the surface; 2 of its Cl are each bonded to 1 Mg of the surface.", "structure_from": "r²SCAN+rVV10 in our DFT code relaxed it, after a search with a learned potential. It's the lowest structure found in which the adsorbate stays whole, and its reactions, which may lead lower, weren't searched for. In that functional it lies at -2.90 eV from the clean slab and the free adsorbate.", "series": ["Core levels after adsorption of the methylaluminium chlorides on bare MgO(100), changing the number of Cl", "Core levels after adsorption of compounds of Al on bare MgO(100), changing the ligands", "Core levels after adsorption of AlCl3 on bare oxides, changing the oxide"], "slab": "The slab was cut from the bulk crystal, with 3 planes, of which the lowest is held. Its back is bare and relaxed. Here its cell has 48 Mg, 48 O, Al and 3 Cl in all, on 1.41 nm², which makes 0.71 of the added species per nm².", "definition": "A binding energy is the energy that takes one electron out of that atom's core shell, with the other electrons relaxed and the nuclei held, as in the main line of an X-ray photoelectron spectrum (XPS). It counts from the clean face's vacuum level, with the substrate's own lines held where they are on the clean face, as spectra are aligned in practice. A measured spectrum counts from the sample's Fermi level, and so lies several eV lower, so it's the distances between the lines here, the substrate's included, that compare with one. A shift is this line less the other, so that a positive one is a higher binding energy. Its initial-state part is the change in the depth of the shell's Kohn–Sham level without a hole, and its final-state part is the rest, which is negative where the hole is better screened. Satellites, multiplets and vibrations are left out.", "method": "Plane-wave PAW DFT in VASP 6.6.1, in r²SCAN, HSE06 and PBEsol, all on that one structure, with a cutoff of 450 eV, real-space projectors, Gaussian smearing of 0.05 eV, the Γ point, and the Coulomb kernel cut off across the vacuum. The PAW files are Mg_GW, O, Al_GW and Cl_GW. Each energy is the difference of two self-consistent total energies, with and without the hole (ΔSCF). The hole is spherical and has no spin, and the rest of the core is frozen. The runs have no spin. The electron leaves the slab. Our own classical correction turns the thin slab, with a hole in every cell, into a thick solid with one hole. It treats the hole as a charge in a layered dielectric (after Komsa and Pasquarello, Phys. Rev. Lett. 110, 095505, 2013), whose permittivity is the slab's own answer to a field in r²SCAN. With a hole the bands' fillings are held, with few or no empty bands, so VASP's warnings of too few bands and of their order are expected. The energy is minimised until a step gains under 3 meV, or for at most 16 steps (twice, if those still gain over 30), in PBEsol from the ground state's orbitals, and then in each other functional from the last one's. That aims at the state which grows out of the ground state, though where the hole pulls an empty level down, electrons can drift into it. Charges are Bader's, from critic2, and count the hole's own. They're only a rough guide to a shift, since a hole makes its atom's basin swell, and the border between two atoms of one element moves easily. So a species' gain of Bader electrons overstates what the hole draws from the slab, most of all where its atom is bonded to the surface. A bond here is a distance within about 0.4 Å of the sum of two covalent radii.", "scale": "The calculation gives only differences, so each functional is made to match one measured line of each element, which no shift depends on: Al 2p3/2 at 72.7 eV from the Fermi level in aluminium (as given by Preobrajenski et al., 2021), with HSE06 made to match r²SCAN on AlCl3 gas instead; Cl 2p3/2 at 207.39 eV in HCl gas (as given by Beach, 1985); Mg 2p3/2 at 49.5 eV from the Fermi level in magnesium (as given by the X-Ray Data Booklet), with HSE06 made to match r²SCAN on MgCp2 gas instead; O 1s at 539.9 eV in H2O gas (as given by Ozaki et al., 2016). ", "known_errors": "Our lab check was on OH, water and small molecules on oxides, half of them on TiO₂. r²SCAN missed 14 measured shifts between two lines of one element in one sample by 0.30 eV on average, or 11% of their mean size (HSE06 by 0.31 eV and PBEsol by 0.29 eV), and by 1.1 at most, and had the right sign in 14 of the 14 of 0.2 eV or more. It missed 4 distances between lines of unlike elements by 0.34 eV on average, or 0.16% (HSE06 by 0.26 eV and PBEsol by 0.53 eV), and by 0.5 at most. That met our own marks. It had no case like this one, with such a species on this sort of substrate, so these values' errors may be larger. The scale of Al and Mg is set in a metallic crystal, and carries over to other materials less well. On such scales r²SCAN's binding energies of gases were off from measurements by -0.1 to +0.1 eV for Sn, -1.2 to -0.3 eV for Ti, -1.1 to -0.3 eV for Cr, +0.3 to +0.4 eV for Fe and +0.2 to +0.9 eV for Co (at most 0.3%), and no other element was tested. A distance between such a line and another element's has that error too, and shifts between like compounds should be surer. On the molecules by which we chose the PAW files, r²SCAN's shifts differed on average from those of all-electron PySCF, whose whole core relaxes, by 0.15 eV for Al (6%; 6 molecules; 0.09 eV in the final-state part alone), 0.09 eV for Cl (3%; 7 molecules; 0.03 eV in the final-state part alone), 0.29 eV for Mg (12%; 4 molecules; 0.07 eV in the final-state part alone) and 0.03 eV for O (2%; 8 molecules; 0.05 eV in the final-state part alone). In tests on a few insulators and semiconductors, a line moved by 0.03 eV on average and 0.16 at most with the holes twice as far apart, at the same coverage (21 holes, in PBEsol); by 0.03 eV on average and 0.10 at most with a thicker slab (9 holes, in PBEsol); by 0.01 eV on average and 0.08 at most with a finer k-mesh (15 holes, in PBEsol); by 0.03 eV on average and 0.13 at most with a cutoff of 600 eV and exact projectors (9 holes, in r²SCAN). Between our thin slabs of one compound, the distance of the substrate's own lines from each other varies by up to about 0.4 eV (0.7 in SrTiO₃). No shift of a surface species from a free molecule was checked against measurements, and such a one also has the error of the face's vacuum level. The lines are for this coverage, and include the field of the species in the other cells. In three PBEsol tests outside metals, a quarter of the coverage moved a line by 0.14 to 0.37 eV, or 14 to 27% of the species' change to the vacuum level. A line also depends on its structure: bonds 0.02 Å shorter moved one molecule's Hf 4f by 0.22 eV.", "substrate": {"about": "Its own lines are of a hole on one atom near the clean slab's middle, which is only 2 Å under its outermost atoms, moved by their initial-state shifts to the mean of that element's atoms there.", "binding_energy_eV": {"Mg 2p3/2": {"r²SCAN": 53.14, "HSE06": 53.14, "PBEsol": 53.01}, "O 1s": {"r²SCAN": 533.87, "HSE06": 533.69, "PBEsol": 534.04}}, "electronic_permittivity_in_the_slab's_middle_in_r²SCAN": 3.1, "change_of_the_vacuum_level_from_the_clean_face's_in_r²SCAN_eV": 1.0}, "lines": [{"line": "Al 2p3/2", "atom": "Al1", "which_is": "Al in AlCl3, bonded to 3 Cl, and to O of the surface", "atoms_like_it_with_itself": 1, "bond_lengths_ang": {"Cl": [2.12, 2.15, 2.15], "surface O": [1.78]}, "height_over_the_clean_face's_outermost_heavy_atom_ang": 2.2, "binding_energy_eV": {"r²SCAN": 79.32, "HSE06": 79.22, "PBEsol": 79.09}, "shifts": [{"from": "free AlCl3's Al bonded to 3 Cl", "eV": {"r²SCAN": -3.32, "HSE06": -3.42, "PBEsol": -3.31}, "initial-state_part_in_r²SCAN_eV": -2.26, "final-state_part_in_r²SCAN_eV": -1.06}], "in_r²SCAN": {"bader_charge_without_and_with_the_hole_e": [2.4, 2.63], "species'_gain_of_bader_electrons_with_the_hole": 0.21, "correction_for_the_hole's_images_already_included_eV": 2.2}}, {"line": "Cl 2p3/2", "atom": "Cl2", "which_is": "Cl in AlCl3, bonded to Al, and to Mg of the surface", "atoms_like_it_with_itself": 2, "bond_lengths_ang": {"Al": [2.15], "surface Mg": [2.67]}, "height_over_the_clean_face's_outermost_heavy_atom_ang": 2.7, "binding_energy_eV": {"r²SCAN": 203.86, "HSE06": 203.79, "PBEsol": 203.86}, "shifts": [{"from": "free AlCl3's Cl bonded to Al", "eV": {"r²SCAN": -2.57, "HSE06": -2.64, "PBEsol": -2.58}, "initial-state_part_in_r²SCAN_eV": -1.51, "final-state_part_in_r²SCAN_eV": -1.06}], "in_r²SCAN": {"bader_charge_without_and_with_the_hole_e": [-0.83, -0.02], "species'_gain_of_bader_electrons_with_the_hole": 0.12, "correction_for_the_hole's_images_already_included_eV": 2.23}}, {"line": "Cl 2p3/2", "atom": "Cl3", "which_is": "Cl in AlCl3, bonded to Al", "atoms_like_it_with_itself": 1, "bond_lengths_ang": {"Al": [2.12]}, "height_over_the_clean_face's_outermost_heavy_atom_ang": 3.1, "binding_energy_eV": {"r²SCAN": 203.78, "HSE06": 203.72, "PBEsol": 203.79}, "shifts": [{"from": "free AlCl3's Cl bonded to Al", "eV": {"r²SCAN": -2.65, "HSE06": -2.71, "PBEsol": -2.66}, "initial-state_part_in_r²SCAN_eV": -1.63, "final-state_part_in_r²SCAN_eV": -1.02}], "in_r²SCAN": {"bader_charge_without_and_with_the_hole_e": [-0.83, 0.0], "species'_gain_of_bader_electrons_with_the_hole": 0.1, "correction_for_the_hole's_images_already_included_eV": 2.29}}, {"line": "Mg 2p3/2", "atom": "Mg4", "which_is": "surface Mg bonded to 5 O, and to Cl of the species", "atoms_like_it_with_itself": 2, "bond_lengths_ang": {"O": [2.02, 2.11, 2.11, 2.13, 2.26], "species Cl": [2.67]}, "height_over_the_clean_face's_outermost_heavy_atom_ang": 0.0, "binding_energy_eV": {"r²SCAN": 53.92, "HSE06": 53.96, "PBEsol": 53.76}, "shifts": [{"from": "the substrate's own line", "eV": {"r²SCAN": 0.78, "HSE06": 0.82, "PBEsol": 0.75}, "initial-state_part_in_r²SCAN_eV": 0.61, "final-state_part_in_r²SCAN_eV": 0.17}], "in_r²SCAN": {"bader_charge_without_and_with_the_hole_e": [1.68, 2.26], "correction_for_the_hole's_images_already_included_eV": 1.96}}, {"line": "O 1s", "atom": "O5", "which_is": "surface O bonded to 4 Mg, and to Al of the species", "atoms_like_it_with_itself": 1, "bond_lengths_ang": {"Mg": [2.23, 2.23, 2.26, 2.26], "species Al": [1.78]}, "height_over_the_clean_face's_outermost_heavy_atom_ang": 0.4, "binding_energy_eV": {"r²SCAN": 535.24, "HSE06": 535.09, "PBEsol": 535.31}, "shifts": [{"from": "the substrate's own line", "eV": {"r²SCAN": 1.37, "HSE06": 1.4, "PBEsol": 1.27}, "initial-state_part_in_r²SCAN_eV": 1.48, "final-state_part_in_r²SCAN_eV": -0.11}], "in_r²SCAN": {"bader_charge_without_and_with_the_hole_e": [-1.7, -0.98], "correction_for_the_hole's_images_already_included_eV": 2.03}}], "agreement_of_the_functionals": {"shifts_whose_sign_they_agree_on": 5, "shifts_whose_sign_they_disagree_on": 0, "their_mean_span": "0.08 eV, or 4% of the shifts' mean size"}, "clean_face's_top_atoms'_binding_energies_in_r²SCAN_eV": ["O bonded to 5 Mg, 0.0 Å deep: 533.71", "Mg bonded to 5 O, 0.0 Å deep: 53.87"], "structure": {"about": "In Å, with z along the outward normal. The atoms with lines are numbered, and the rest of the species and the slab's nearest atoms follow.", "cell_ang": [[11.866, 0.0, 0.0], [0.0, 11.866, 0.0], [0.0, 0.0, 18.0]], "atoms": ["Al1 0.00 0.00 0.00", "Cl2 -1.18 -1.73 0.51", "Cl3 1.93 0.00 0.88", "Mg4 -1.37 1.57 -2.15", "O5 0.20 0.00 -1.77", "Cl -1.18 1.73 0.51", "O -2.80 3.00 -2.23", "O -2.77 0.00 -2.21", "O 0.21 2.96 -2.23", "O -1.27 1.46 -4.28", "Mg 1.75 -1.54 -2.20", "Mg 1.75 1.54 -2.20", "Mg -1.37 -1.57 -2.15", "Mg 0.19 0.00 -4.39", "Mg -1.29 4.46 -2.23", "Mg -4.26 1.48 -2.23", "Mg -2.78 2.97 -4.32", "Mg -2.77 0.00 -4.29", "Mg 0.20 2.97 -4.30", "O 3.16 0.00 -2.24", "O 0.21 -2.96 -2.23", "O 1.66 -1.46 -4.29", "O 1.66 1.46 -4.29", "O -1.27 -1.46 -4.28", "O -2.80 -3.00 -2.23"]}, "run_times": ["the ground state of a slab in VASP, in PBEsol and then r²SCAN and then HSE06, with its answer to a field (100 atoms): 467 s on 16 vCPUs (AMD EPYC).", "a core hole of a slab in VASP, in PBEsol and then r²SCAN and then HSE06, 5 runs (100 atoms): 260 to 575 s each on 16 vCPUs (AMD EPYC, Intel Xeon)."]}